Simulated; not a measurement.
{"material": "amorphous SiO₂/largely crystalline HfO₂ with an oxide layer of 50% Ga and 50% In, at 10.9×10¹⁴ cations/cm²", "family": "thinner and thicker dipole layers between amorphous silica and largely crystalline hafnia", "design": {"dopant": "In", "codopant": "Ga", "share": 50, "cations": 12}, "added_cations_1e14_per_cm2": {"Ga": 5.44, "In": 5.44}, "method": "Learned potentials made this structure. NEP89 quenched the two films, and PET-MAD relaxed them, and then, with every mass set to 25 u, melted the middle of the stack at 5000 K, held it at 3200 K for 4.5 ps, cooled it to 1400 K in 9 ps and then to 100 K, and relaxed it. r²SCAN at 500 eV (PAW, Γ point, dipole correction) then relaxed it for up to 12 steps, towards 0.12 eV/Å. Atoms tagged 0 stayed where the potentials put them, and those tagged 2 moved as one body. The undoped stacks' and crystalline oxides' values were calculated beforehand in the DFT code, with the same PAW files. A threshold shift is the vacuum step of a blank, which is the same stack with a layer of HfO₂, less this stack's. The blank's layer has as many cations as this one. What HSE06 adds to the blank is taken from a blank with eight. No cell was tested for whether bonds still join the silica to the hafnia.", "check_against_measurements": "At this dose the method failed its check. With La, Al and Y, mean shifts from the blank were 0.37 V off, where predicting no shift gives 0.29, though the three came out in the measured order. From the stack with no layer, which wasn't the check's zero, they were 0.20 V off. The measured values were interpolated or scaled from other doses, and the other elements and quantities are unchecked at this one. No measured shift was compared for Ga. No measured shift was compared for In.", "limits": "There is no silicon channel, gate metal or fixed charge, and the layer was put at the interface by hand. The potentials have no explicit long-range electrostatics. PET-MAD's energies favour large dipoles more than r²SCAN's do, so it probably exaggerates differences between layers. The slab's free faces can set its gap. The melt's height is fixed by an assumed volume for each oxide, which the added thickness mostly repeats.", "note": "This is one small glass. Its step scatters from glass to glass by 0.6 to 1.2 V, depending on the layer, so only the mean of many is a prediction. A state's shares are as the DFT code divides it among the atoms, and another division would give other shares.", "zero_of_the_shifts": "The blank only adds HfO₂ to HfO₂, which should shift nothing, yet its vacuum step lies 0.41 ± 0.05 V from that of the stack with no layer, for an unknown cause. So the zero of these shifts is unsure by about that much, and those from the blank were mostly more negative than the measured ones. This layer's mean shift is negative from the blank and positive from the stack with no layer, so the calculation doesn't show which way it moves a threshold.", "threshold_shift_of_all_cells_V": {"mean": -0.045, "standard_error": 0.074, "cells": 126, "mean_from_the_stack_with_no_layer": 0.359}, "r2SCAN": {"vacuum_step_hafnia_less_silica_eV": -1.194, "slab_gap_eV": 2.564, "highest_filled_state_shares": {"Si": 0.0, "O": 0.96, "Hf": 0.01, "In": 0.0, "Ga": 0.03}, "lowest_empty_state_shares": {"Si": 0.01, "O": 0.57, "Hf": 0.04, "In": 0.31, "Ga": 0.06}, "threshold_shift_V": -0.42, "largest_force_left_eV_per_angstrom": 0.108, "dopants": {"Ga": {"effective_coordination_number": 3.82, "oxygen_bond_angstrom": 1.837, "share_of_its_oxygens_on_Si": 0.48, "share_of_its_oxygens_on_Hf": 0.43}, "In": {"effective_coordination_number": 4.72, "oxygen_bond_angstrom": 2.132, "share_of_its_oxygens_on_Si": 0.1, "share_of_its_oxygens_on_Hf": 0.71}}, "Si_O_Si_bridges": 43, "oxygens_on_one_Si": 11, "O_O_bonds": 0}, "structure_from_the_learned_potentials": {"cell_angstrom": [10.5, 10.5, 30.0], "elements": "Si O Si O O Si Si O Si O O O O Si O Si O O O O Si O Si O O Si Si Si O O O O Si O O Si O O O Si O O O Si O Si O O O O O O O Si Si O O O O O O O Si Si Si O Si O O Si O O Hf Hf Hf Hf Hf O O O Hf Hf O Hf Hf O O O O O O Hf O O O O O O Hf Hf O Hf O O O O O O Hf O O O Hf O Hf O Hf Hf O O O O O Hf O Hf O O O O O Hf Hf O Hf Hf O O O O O O O O In O O O O O In O O O In In O Ga Ga O O O Ga Ga In O Ga O O O Ga O In O", "tags": "111100101001000000000101111000010101001010100010101100110001111111110011222122222111221121121212111112121112121222121121221212121221122121112122111111111111111111111111111111", "positions_angstrom": [[7.235, 4.814, 9.149], [0.065, 1.966, 13.652], [0.558, 6.284, 13.442], [9.384, 9.739, 12.15], [0.617, 8.298, 5.751], [5.634, 7.336, 8.432], [5.823, 4.519, 11.766], [6.863, 6.361, 8.882], [10.053, 8.411, 11.55], [8.092, 10.269, 7.828], [0.619, 5.64, 5.887], [4.946, 7.725, 9.838], [3.835, 1.949, 5.261], [0.667, 4.243, 6.717], [4.625, 6.351, 7.606], [8.202, 0.136, 6.233], [4.425, 3.103, 7.503], [7.179, 9.641, 5.421], [0.771, 4.534, 8.316], [8.822, 2.155, 8.462], [4.677, 1.736, 8.341], [6.128, 4.167, 10.157], [8.435, 2.931, 7.095], [1.621, 0.562, 9.934], [8.898, 7.293, 11.212], [3.34, 7.626, 10.066], [1.544, 2.529, 13.275], [1.352, 7.004, 6.347], [7.817, 1.752, 6.11], [5.42, 7.312, 5.26], [9.778, 3.491, 6.395], [2.767, 8.808, 9.101], [3.579, 0.453, 5.904], [7.804, 0.807, 13.108], [2.006, 3.444, 6.284], [2.734, 1.344, 10.782], [9.753, 10.49, 5.753], [1.272, 7.04, 7.981], [2.819, 8.017, 11.499], [5.799, 8.831, 5.826], [3.402, 0.328, 11.878], [2.869, 7.014, 5.799], [10.433, 6.314, 14.961], [7.788, 0.97, 8.876], [6.238, 1.427, 8.665], [0.658, 9.84, 6.249], [8.617, 4.822, 10.067], [2.009, 0.063, 5.694], [0.403, 6.035, 10.329], [0.725, 9.852, 7.858], [8.002, 0.642, 10.426], [6.802, 9.172, 11.682], [3.978, 0.544, 7.482], [3.627, 3.347, 6.107], [3.542, 0.394, 13.487], [0.354, 8.797, 10.228], [5.976, 8.555, 7.419], [4.214, 4.76, 5.508], [7.401, 4.099, 7.618], [2.205, 6.431, 13.636], [0.329, 7.806, 12.847], [3.881, 1.876, 9.773], [9.487, 5.766, 11.036], [1.358, 5.857, 9.074], [7.904, 10.307, 11.795], [6.732, 5.834, 12.124], [1.384, 9.613, 9.285], [10.056, 5.328, 12.539], [4.566, 9.791, 5.343], [4.319, 6.324, 6.003], [4.743, 7.835, 16.398], [2.842, 6.107, 9.667], [6.796, 4.316, 23.208], [9.384, 2.563, 24.307], [4.133, 9.565, 24.3], [2.16, 4.368, 19.03], [9.386, 9.563, 24.304], [8.237, 0.816, 24.732], [5.387, 6.064, 22.724], [2.665, 6.065, 22.92], [1.55, 4.316, 23.211], [5.357, 6.159, 20.531], [1.282, 7.934, 21.156], [10.198, 2.691, 20.685], [9.383, 6.062, 24.306], [5.427, 4.319, 24.683], [6.109, 6.39, 18.611], [3.536, 5.77, 19.734], [0.177, 7.818, 24.673], [7.364, 8.171, 14.231], [3.037, 9.534, 14.26], [1.55, 7.816, 23.203], [5.312, 3.696, 16.877], [8.235, 4.316, 24.735], [3.73, 9.418, 18.998], [0.176, 4.311, 24.681], [4.966, 7.922, 13.413], [1.303, 0.785, 21.067], [0.357, 9.976, 17.253], [5.25, 2.441, 20.466], [3.536, 2.82, 19.388], [6.799, 7.811, 23.205], [1.03, 2.399, 19.048], [2.663, 2.568, 22.923], [4.078, 0.724, 20.735], [6.573, 7.778, 21.038], [9.77, 9.738, 15.399], [0.138, 2.558, 22.725], [7.849, 0.769, 19.387], [7.917, 6.062, 22.913], [4.075, 7.868, 20.936], [5.384, 2.574, 22.724], [6.8, 0.816, 23.205], [2.662, 9.567, 22.912], [10.341, 9.571, 20.63], [5.426, 0.817, 24.672], [9.218, 1.044, 14.725], [2.505, 0.864, 19.449], [8.237, 7.809, 24.732], [9.151, 4.321, 20.793], [7.912, 2.568, 22.918], [2.986, 7.82, 24.73], [1.096, 6.331, 19.085], [4.133, 2.567, 24.31], [1.237, 9.506, 19.193], [1.547, 0.816, 23.206], [9.255, 7.86, 20.297], [2.986, 0.814, 24.731], [4.546, 5.37, 14.858], [0.135, 9.567, 22.719], [5.427, 7.816, 24.676], [5.264, 9.499, 20.553], [4.738, 5.594, 16.741], [2.986, 4.319, 24.74], [4.135, 6.066, 24.309], [2.546, 7.749, 19.662], [5.386, 9.562, 22.717], [6.705, 9.551, 19.065], [2.107, 0.518, 17.364], [6.013, 4.271, 20.92], [0.142, 6.061, 22.726], [9.21, 0.797, 20.923], [0.177, 0.811, 24.679], [7.909, 9.563, 22.923], [3.486, 9.456, 16.867], [1.781, 4.025, 13.805], [2.672, 1.62, 14.059], [1.32, 4.229, 20.931], [1.556, 8.337, 16.85], [0.501, 4.372, 17.544], [10.216, 6.037, 20.678], [6.198, 1.841, 18.716], [1.927, 2.442, 11.68], [7.305, 1.841, 15.419], [0.799, 6.355, 16.946], [8.985, 7.788, 15.304], [6.294, 3.264, 12.679], [5.852, 1.971, 16.852], [6.404, 1.883, 13.748], [4.24, 4.756, 12.004], [8.901, 2.448, 18.9], [5.185, 0.236, 16.454], [6.541, 7.573, 12.527], [3.178, 7.976, 13.223], [5.663, 9.144, 15.004], [2.848, 5.452, 17.248], [3.389, 4.904, 13.589], [5.137, 0.539, 13.812], [10.1, 1.45, 16.489], [9.207, 7.413, 17.302], [10.217, 2.781, 17.687], [6.574, 0.844, 21.052], [7.733, 7.734, 18.851], [9.354, 10.083, 18.61]]}, "structure_after_r2SCAN": {"cell_angstrom": [10.5, 10.5, 30.0], "elements": "Si O Si O O Si Si O Si O O O O Si O Si O O O O Si O Si O O Si Si Si O O O O Si O O Si O O O Si O O O Si O Si O O O O O O O Si Si O O O O O O O Si Si Si O Si O O Si O O Hf Hf Hf Hf Hf O O O Hf Hf O Hf Hf O O O O O O Hf O O O O O O Hf Hf O Hf O O O O O O Hf O O O Hf O Hf O Hf Hf O O O O O Hf O Hf O O O O O Hf Hf O Hf Hf O O O O O O O O In O O O O O In O O O In In O Ga Ga O O O Ga Ga In O Ga O O O Ga O In O", "tags": "111100101001000000000101111000010101001010100010101100110001111111110011222122222111221121121212111112121112121222121121221212121221122121112122111111111111111111111111111111", "positions_angstrom": [[7.226, 4.81, 9.119], [0.032, 2.061, 13.541], [0.718, 5.888, 13.383], [9.415, 9.618, 12.174], [0.617, 8.298, 5.751], [5.634, 7.336, 8.432], [5.842, 4.476, 11.685], [6.863, 6.361, 8.882], [10.093, 8.271, 11.58], [8.092, 10.269, 7.828], [0.619, 5.64, 5.887], [4.946, 7.748, 9.831], [3.835, 1.949, 5.261], [0.667, 4.243, 6.717], [4.625, 6.351, 7.606], [8.202, 0.136, 6.233], [4.425, 3.103, 7.503], [7.179, 9.641, 5.421], [0.771, 4.534, 8.316], [8.822, 2.155, 8.462], [4.677, 1.736, 8.341], [6.116, 4.123, 10.084], [8.435, 2.931, 7.095], [1.574, 0.558, 9.939], [8.905, 7.209, 11.183], [3.342, 7.668, 10.064], [1.465, 2.678, 13.117], [1.352, 7.004, 6.347], [7.817, 1.752, 6.11], [5.42, 7.312, 5.26], [9.778, 3.491, 6.395], [2.766, 8.833, 9.086], [3.579, 0.453, 5.904], [7.8, 0.723, 13.038], [2.006, 3.444, 6.284], [2.684, 1.389, 10.739], [9.753, 10.49, 5.753], [1.272, 7.04, 7.981], [2.83, 8.091, 11.494], [5.799, 8.831, 5.826], [3.336, 0.443, 11.895], [2.869, 7.014, 5.799], [10.518, 5.972, 14.875], [7.788, 0.97, 8.876], [6.238, 1.427, 8.665], [0.658, 9.84, 6.249], [8.612, 4.778, 10.012], [2.009, 0.063, 5.694], [0.423, 6.005, 10.331], [0.725, 9.852, 7.858], [8.08, 0.599, 10.4], [6.841, 9.122, 11.574], [3.978, 0.544, 7.482], [3.627, 3.347, 6.107], [3.516, 0.591, 13.494], [0.391, 8.74, 10.27], [5.976, 8.555, 7.419], [4.214, 4.76, 5.508], [7.401, 4.099, 7.618], [2.327, 6.494, 13.608], [0.276, 7.556, 12.893], [3.857, 1.882, 9.75], [9.492, 5.684, 10.998], [1.374, 5.856, 9.07], [7.959, 10.225, 11.74], [6.62, 5.865, 11.998], [1.362, 9.6, 9.295], [10.025, 5.142, 12.448], [4.566, 9.791, 5.343], [4.319, 6.324, 6.003], [4.82, 7.716, 16.285], [2.846, 6.14, 9.687], [6.794, 4.087, 23.031], [9.382, 2.334, 24.13], [4.131, 9.336, 24.123], [2.21, 4.155, 18.884], [9.384, 9.334, 24.127], [8.235, 0.588, 24.555], [5.385, 5.835, 22.547], [2.664, 5.836, 22.742], [1.548, 4.087, 23.034], [5.406, 5.941, 20.375], [1.296, 7.726, 20.981], [10.214, 2.466, 20.513], [9.381, 5.833, 24.129], [5.426, 4.09, 24.506], [6.152, 6.2, 18.429], [3.577, 5.534, 19.624], [0.175, 7.589, 24.496], [7.429, 8.035, 14.134], [2.996, 9.711, 14.242], [1.548, 7.587, 23.026], [5.404, 3.574, 16.773], [8.234, 4.087, 24.558], [3.767, 9.185, 18.83], [0.174, 4.082, 24.504], [4.963, 8.051, 13.377], [1.321, 0.534, 20.885], [0.387, 9.77, 17.059], [5.281, 2.224, 20.308], [3.577, 2.608, 19.235], [6.797, 7.582, 23.028], [1.071, 2.176, 18.898], [2.661, 2.339, 22.746], [4.112, 0.5, 20.552], [6.59, 7.561, 20.872], [9.822, 9.631, 15.177], [0.136, 2.329, 22.548], [7.888, 0.556, 19.214], [7.916, 5.833, 22.736], [4.107, 7.645, 20.78], [5.382, 2.345, 22.547], [6.798, 0.587, 23.028], [2.661, 9.338, 22.735], [10.37, 9.348, 20.44], [5.424, 0.588, 24.495], [9.272, 0.961, 14.591], [2.539, 0.645, 19.286], [8.235, 7.58, 24.555], [9.161, 4.086, 20.619], [7.91, 2.339, 22.741], [2.984, 7.591, 24.553], [1.12, 6.122, 18.946], [4.132, 2.338, 24.132], [1.265, 9.259, 18.99], [1.545, 0.587, 23.028], [9.269, 7.643, 20.071], [2.984, 0.585, 24.554], [4.694, 5.265, 14.762], [0.133, 9.338, 22.542], [5.425, 7.587, 24.499], [5.299, 9.273, 20.37], [4.82, 5.481, 16.672], [2.984, 4.09, 24.563], [4.133, 5.837, 24.132], [2.587, 7.521, 19.514], [5.384, 9.333, 22.54], [6.756, 9.333, 18.887], [2.154, 0.327, 17.208], [6.059, 4.053, 20.766], [0.14, 5.832, 22.549], [9.227, 0.572, 20.749], [0.175, 0.582, 24.502], [7.907, 9.334, 22.746], [3.512, 9.289, 16.696], [1.652, 4.275, 13.518], [2.644, 1.892, 13.959], [1.33, 4.005, 20.761], [1.571, 8.165, 16.568], [0.61, 4.161, 17.383], [10.198, 5.821, 20.505], [6.259, 1.672, 18.569], [1.852, 2.546, 11.543], [7.41, 1.77, 15.327], [0.82, 6.184, 16.828], [9.248, 7.639, 14.91], [6.492, 3.308, 12.599], [5.954, 1.858, 16.72], [6.479, 1.913, 13.655], [4.242, 4.563, 11.933], [8.947, 2.225, 18.709], [5.302, 0.095, 16.375], [6.51, 7.575, 12.469], [3.156, 8.131, 13.227], [5.828, 9.076, 14.992], [2.922, 5.347, 17.148], [3.502, 5.021, 13.492], [5.09, 0.747, 13.816], [10.19, 1.269, 16.33], [9.273, 7.337, 16.998], [10.291, 2.589, 17.537], [6.596, 0.616, 20.873], [7.808, 7.554, 18.554], [9.39, 9.882, 18.423]]}, "run_times": ["melt and quench of 2 cells with the learned potential PET-MAD, 64 runs (174 atoms): 2,272 to 5,808 s each on 4 vCPUs (AMD EPYC, Intel Xeon).", "r²SCAN relaxation, 127 runs (174 atoms): 98 to 1,355 s each on 16 vCPUs (AMD EPYC, Intel Xeon).", "HSE06 single point, 4 runs (174 atoms): 565 to 763 s each on 16 vCPUs (AMD EPYC)."]}